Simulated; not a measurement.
{"film": "amorphous In–Ti oxide (In:Ti = 5:1)", "defect": "one added H", "series": "Added H atoms in amorphous In–Ti oxide (In:Ti = 5:1), from site to site", "method": "Plane-wave PAW DFT in our DFT code, at the one k-point (¼, ¼, ¼) and at the film's own fixed lattice. r²SCAN found the structures, with the middle of a smooth cutoff at 330 eV in the searches and then at 540 eV. HSE06, DD-PBE0 and HISS are single points at those structures, at 510 eV. DD-PBE0 has 1/ε∞ = 0.24 of exact exchange, by the film's calculated ε∞, and HISS is a double range-separated hybrid. An even number of electrons was relaxed without spin, and then tested for a lower magnetic state in r²SCAN, but in the hybrids' single points only at saddles with a narrow gap, and where Ti has about a fifth or more of r²SCAN's highest filled level. \"HSE06, relaxed\" is no single point, but has each structure converged again in HSE06. At each charge DFT relaxed starting structures about the site, and for a full shell that stayed there a learned potential proposed more. The lowest form at the site was taken, which needn't be the lowest in the cell. Where hops were searched, it then settled, step by step, into any lower minimum that it reaches with its electrons kept, either over less than 0.2 eV or, if that minimum is no hop away, by a way no higher than its lowest hop. Values are for the settled form unless they say otherwise. No search was made for single electrons on one or two Ti ions, which r²SCAN may not hold. H was searched throughout one sphere, of radius 3.5 Å about an O, so its forms lie at different places. At +1 it's a hydroxyl. At −1 it was searched as H⁻ on metal, and separately as a hydroxyl beside two electrons that metals trap within 4.2 Å of the H, and a level takes the lower of those in each method unless it says otherwise. That second search mostly began by drawing two metals together as the O between them made way, or by making room for a lone pair on any Sn, Sb or Ge. It had no learned potential, hops or settling, so how fast its form arises is unknown, and charge 0 wasn't started from it. A formation energy has the Fermi level at the conduction edge, counts O from ½O₂ and H from ½H₂ at rest, and has Kumagai and Oba's correction for a charge's images. A level (q/q′) is the Fermi level at which those charges tie. Levels are counted from the same method's conduction edge in the perfect cell, with its atoms at rest, so a negative one is in the gap and a positive one in the band. That edge is at Γ, from a 2×2×2 mesh. Electrons that spread over more than a quarter of the atoms are the band's, and give no value. Atoms' shares and charges, lengths and harmonic wavenumbers are r²SCAN's. A free energy adds the ideal gas and three modes for each atom that comes or goes, and no other change in the film's vibrations or edges. To see whether the glass itself had relaxed, each full shell's form was undone, with any missing O put back in the best of up to 25 holes. A form one hop away wasn't, and may include such a gain. It's the end of one of the lowest few hops, and others may end lower. A metal counts as bonded to O and to H within 2.65 and 2.45 Å for In and 2.55 and 2.3 Å for Ti. A bond to O is broken or made if it passes that by 0.15 Å on both sides. Coordinates are in Å from the O, the vacant site, the H or the middle of two H.", "film's_making": "The film is modelled by 6 cubic and periodic cells of 155 atoms, with no surface and no hydrogen of their own. They're fully oxidised (In at +3, Ti at +4), so no cation dopes them, and they have no carriers. A learned potential cooled each from a melt, at 30 K/ps from 1,900 to 700 K, at no pressure. Its cations began mixed at random, and cells so small can't show whether they would separate. 1 more of this film's cells was dropped for beginning to crystallise. r²SCAN relaxed the cells to zero pressure, though a cube keeps a shear stress, mostly of 1 to 2 GPa, and aged them: it put a vacancy (neutral, and +2) or a proton at each O, or a hydride beside each metal atom, relaxed, undid that and relaxed again, and kept forms that were over 0.04 eV lower with no O–O or metal–metal bond. A wider search can still find lower ones. A sputtered or ALD film isn't made so, and its structure may differ.", "known_errors": "A random sample of defects was repeated, across some tens of amorphous oxides of In or Sn with various other cations. At the same structures, 34 r²SCAN levels differed in VASP by 0.03 eV, and 70 formation energies by 0.05 (root mean squares; 2 and 4% of the gap). From each method's conduction edge, 136 levels lay on average 0.53 eV higher in r²SCAN than in the RPA with G₀W₀'s edge, and 0.38 higher in HSE06 (20 and 14% of G₀W₀'s gap). DD-PBE0's and HISS's differed from the RPA's by 2 and 4% of it (root mean squares), though their gaps are 19 and 23% wider. None of those was a one-electron level, or that of a hydroxyl's own search. At 16 sites in ten oxides with other cations than In, Ga and Zn, about 50% more starts were added to r²SCAN's search for a hydroxyl at −1. Fourteen kept their energy within 0.05 eV. One came out 0.09 eV higher, and one 0.74 lower, which lowers its level by about a third of r²SCAN's gap. The following tests are of the same methods in amorphous In–Ga–Zn oxides. At 34 sites r²SCAN's search was repeated with twice the effort and another seed. Of their 60 forms, 49 kept their energy within 0.05 eV. Seven came out lower, by up to 0.4 eV (about 30% of r²SCAN's gap), and four higher, by up to 0.75. Forms in five compositions were relaxed again in cells eight times as large, in r²SCAN at the lower cutoff and with no new search. Some bare vacancies then gave their electrons to the band, and fell by 0.4 to 1.5 eV (30% of r²SCAN's gap or more), so the small cell can hold forms that a film wouldn't. They were all three neutral ones whose filled level lay within 0.3 eV of the conduction edge, three of 13 from there to 0.7, and seven of nine at +1 within 0.6, but none of 13 deeper forms. With electrons kept at the defect, 39 levels moved by 0.05 eV (root mean square; 4% of that gap), and 81 formation energies by 0.06, but 20 others, in which more than five atoms move over 0.5 Å, by 0.18 (15%). Those tests were made before the hydroxyl was searched at −1. With about twice the starts its energy stayed within 0.05 eV at 17 of 24 sites, fell at six, by up to 0.3 eV (about 25% of r²SCAN's gap), and rose at one, by 0.4. A site then also starts from the whole cell's other minima, which lowered about one in eight, by a median of 0.3 eV and up to 1.2. Others may be missed by as much. In cells eight times as large, 20 forms with two electrons trapped beside one H were relaxed again too. Five of the nine whose filled level lay over r²SCAN's conduction edge or within 0.3 eV of it gave them to the band, but none of 11 deeper ones. With their electrons kept, their levels moved by 0.05 eV (root mean square; 3% of r²SCAN's gap). With the hydroxyl, 13 r²SCAN levels differed in VASP by 0.02 eV (2% of the gap), and 11 lay on average 0.57 eV over the RPA's, HSE06's 0.36 over, DD-PBE0's 0.04 under and HISS's 0.06 over (19, 12, 1 and 2% of G₀W₀'s gap). The correction for images puts its whole charge at the H, which by a model of two point charges lowers its level by about 0.02 eV.", "lab_check": "Nothing that this method gives for defects in this film has been checked against measurements. Against six measured amorphous oxides with Sn or Mg, HSE06's gaps were on average 31% too narrow, and HISS's and DD-PBE0's 12 and 15% off (root mean squares). What follows is of the same method in oxides of In, Ga and Zn alone. We found no measured thermodynamic level or formation energy of this defect in an amorphous film, so those and their trends with composition are unchecked. r²SCAN and HSE06 make H a shallow donor in crystalline ZnO, In₂O₃ and β-Ga₂O₃, as H or muonium is observed to be, while DD-PBE0 and HISS put its (+1/−1) level 0.3 eV under β-Ga₂O₃'s conduction edge. In dense amorphous InGaZnO₄ each method makes the lowest H⁺ stabler than the lowest H⁻ up to the conduction edge, in all eight cells, and in HSE06 no neutral atom was stable at any of 58 sites, as measured carriers and muons imply. A hydroxyl beside two trapped electrons, which was searched after that check, is stabler than the cell's lowest H⁺ at the edge in one of them in DD-PBE0 and HISS, and in none in r²SCAN or HSE06. With no bar set, H⁻'s filled level there (at the 50 or so sites where it stood out from the valence band) was on average 27% shallower in HSE06 than a measured state that grows with H but may be OH's, and 3 to 6% deeper in HISS and DD-PBE0. Five of hydrogen's harmonic wavenumbers in crystalline ZnO and In₂O₃ were 5.3% from measured ones in r²SCAN (root mean square, with the stretches' anharmonicity taken out), which just misses our bar of 5%. HSE06's gap of amorphous InGaZnO₄ is 21% under measured ones, and DD-PBE0's and HISS's are 8 to 9% over.", "cell": {"atoms": "In50 Ti10 O95", "side_Å": 12.73, "film's_density_g/cm³": 6.37}, "site": "cell 2, site 94, an O that was chosen at random, apart from its cell's others", "cell's_gap_eV": {"r²SCAN": 1.69, "HSE06": 2.64, "DD-PBE0": 3.26, "HISS": 3.56, "HSE06, relaxed": 2.69}, "calculated_static_permittivity_in_the_correction": 18.1, "charges": [{"charge": "+1", "starting_structures": "53, of which 14 went to another place or bonding", "hydrogen_is": "a hydroxyl", "hydrogen": [{"nearest_O_Å": 0.972, "next_O_Å": 1.97, "between_those_O_Å": 2.72, "nearest_O's_metals": "In at 2.23 Å (5 O), In at 2.29 Å (6 O), In at 2.39 Å (6 O)", "Bader_charge_e": 0.59}], "from_the_chosen_site_Å": 3.41, "film's_change": {"furthest_move": "In by 0.33 Å", "bonds_made": "1 In–O"}, "atoms_within_3.5_Å_xyz": "H 0.00 0.00 0.00; O 0.46 0.80 0.31; O -0.06 -1.85 0.69; O -2.35 -0.39 -0.70; In 0.76 2.05 -1.51; Ti -1.82 -2.04 -0.04; In 0.30 -0.90 2.57; In 2.72 0.45 0.30; O -0.74 1.10 -2.44; In -1.12 2.15 1.49; Ti 1.18 -2.50 -0.83; O 2.48 -1.64 0.11; O -0.65 -2.51 -1.68; O -0.98 0.68 2.92; O 2.55 0.97 -1.81; O 2.15 0.13 2.57; O -0.25 3.35 -0.24", "H's_wavenumbers_cm⁻¹": [3618, 932, 624], "formation_energy_eV": {"r²SCAN": -0.96, "HSE06": -0.82, "DD-PBE0": -0.53, "HISS": -0.52, "HSE06, relaxed": -0.78}, "of_which_the_images'_correction_in_r²SCAN_eV": 0.08}, {"charge": "0", "searched_without": "any start from the hydroxyl beside trapped electrons, which with one electron may be a form too, and the lowest", "starting_structures": "2, of which 2 gave electrons to the conduction band", "no_form": "r²SCAN found none here, and the hybrids weren't tried."}, {"charge": "−1", "searched_as": "H⁻ on metal", "starting_structures": "45, of which 7 went to another place or bonding and 14 gave electrons to the conduction band", "hydrogen_is": "H on metal", "hydrogen": [{"nearest_O_Å": 2.513, "its_metals": "In at 1.90 Å (5 O), In at 2.00 Å (4 O)", "Bader_charge_e": -0.47}], "from_the_chosen_site_Å": 3.43, "film's_change": {"furthest_move": "O by 1.70 Å", "move_over_0.5_Å": "3 O", "bonds_broken": "1 In–O", "bonds_made": "2 In–O"}, "atoms_within_3.5_Å_xyz": "H 0.00 0.00 0.00; In -1.87 -0.01 0.36; In 1.63 -1.04 -0.52; In -0.18 2.44 -0.45; O 0.41 -2.44 0.41; O -1.73 1.34 -1.31; O 2.52 0.37 0.69; O 1.37 1.75 -1.69; O -1.51 2.01 1.32; O 0.09 -0.38 3.08; O -2.22 -1.55 1.74; In -0.38 -2.39 2.36; O 1.79 -1.14 -2.65; O -2.99 -1.24 -1.02; In 2.08 0.39 2.72", "H's_wavenumbers_cm⁻¹": [1422, 822, 545], "highest_filled_Kohn–Sham_level_with_over_8%_on_H,_where_near_or_over_the_valence_edge_eV": {"r²SCAN": -1.47, "HSE06": -2.29, "DD-PBE0": -2.9, "HISS": -3.07, "HSE06, relaxed": -2.31}, "formation_energy_eV": {"r²SCAN": 1.65, "HSE06": 1.42, "DD-PBE0": 1.14, "HISS": 0.98, "HSE06, relaxed": 1.39}, "of_which_the_images'_correction_in_r²SCAN_eV": 0.05, "to_add_for_a_free_energy_eV": {"for its H, against 0.05 bar of H₂": {"100 °C": 0.29}}}, {"charge": "−1", "searched_as": "a hydroxyl beside two trapped electrons", "starting_structures": "93, of which 51 gave electrons to the conduction band, 14 went to another place or bonding and 5 trapped their charge elsewhere in the film. The structure given was relaxed from a minimum of another search in this cell", "hydrogen_is": "a hydroxyl", "hydrogen": [{"nearest_O_Å": 0.974, "next_O_Å": 1.87, "between_those_O_Å": 2.67, "nearest_O's_metals": "In at 2.12 Å (5 O), In at 2.18 Å (6 O)", "Bader_charge_e": 0.59}], "trapped_electrons": {"of_the_highest_filled_level": "In with 3 O has 28% (and gains 0.78 e), In with 4 O has 13% (and gains 0.36 e)", "closest_of_those_metals": "In–In at 2.78 Å, against 3.30 in the perfect film"}, "from_the_chosen_site_Å": 3.35, "film's_change": {"furthest_move": "O by 2.13 Å", "move_over_0.5_Å": "13 O, 2 In and 1 Ti", "bonds_broken": "8 In–O and 2 Ti–O", "bonds_made": "8 In–O and 2 Ti–O"}, "atoms_within_3.5_Å_xyz": "H 0.00 0.00 0.00; O 0.51 0.80 0.23; O -0.26 -1.72 0.68; In 0.76 2.02 -1.49; O -2.53 -0.43 -0.77; In -0.07 -0.34 2.66; In 2.63 0.39 0.46; Ti -1.85 -2.07 -0.18; O -0.84 1.19 -2.37; Ti 1.21 -2.52 -0.65; O 2.42 -1.74 0.48; In -1.77 1.72 1.88; O -0.59 -2.52 -1.71; O 2.55 0.85 -1.81; O 2.02 0.08 2.58", "H's_wavenumbers_cm⁻¹": [3557, 879, 757], "trapped_electrons'_Kohn–Sham_level_eV": {"r²SCAN": -0.85, "HSE06": -1.42, "DD-PBE0": -2.04, "HISS": -1.96}, "formation_energy_eV": {"r²SCAN": 0.4, "HSE06": 0.08, "DD-PBE0": -0.21, "HISS": -0.32}, "of_which_the_images'_correction_in_r²SCAN_eV": 0.03, "relaxed_at_+1,_in_r²SCAN_at_the_lower_cutoff": {"over_the_form_given_at_+1_eV": 0.04, "film's_furthest_atom_from_its_first_place_Å": 0.7}}], "level_(+1/−1)_from_the_conduction_edge_eV": {"r²SCAN": 0.68, "HSE06": 0.45, "DD-PBE0": 0.16, "HISS": 0.1}, "that_level_with_each_form_at_−1_eV": {"searched as H⁻ on metal": {"r²SCAN": 1.3, "HSE06": 1.12, "DD-PBE0": 0.84, "HISS": 0.75, "HSE06, relaxed": 1.09}, "searched as a hydroxyl beside two trapped electrons": {"r²SCAN": 0.68, "HSE06": 0.45, "DD-PBE0": 0.16, "HISS": 0.1}}, "stable_charge_at_the_conduction_edge,_before_any_hop": {"r²SCAN": "+1", "HSE06": "+1", "DD-PBE0": "+1", "HISS": "+1"}, "those_methods_agree_on_it": true, "notes": ["In the second form at −1, relaxing in HSE06 led to another structure, with a move of 0.5 Å, so that has no value.", "In the second form at −1, the film doesn't go back once the defect is undone, but in r²SCAN stays 0.06 eV over where it began."], "note_on_the_runs": "A run of rough relaxations has up to four, with the time of all and the steps of the longest.", "run_times": ["rough r²SCAN relaxations of a search, in our DFT code, 58 runs (155 to 156 atoms): 60 to 2,824 s each on 4 vCPUs (AMD EPYC, Intel Xeon).", "relaxations with a learned potential, and not DFT, 2 runs (156 atoms): 7 to 8 s each on one shared H100.", "r²SCAN relaxation and single point, in our DFT code, 5 runs (155 to 156 atoms): 199 to 646 s each on 8 vCPUs (AMD EPYC, Intel Xeon).", "single points in HSE06, DD-PBE0, HISS, with the search for lower states, in our DFT code, 2 runs (156 atoms): 624 to 2,848 s each on 16 vCPUs (AMD EPYC, Intel Xeon).", "HSE06 relaxation and single point, in our DFT code, 2 runs (156 atoms): 388 to 660 s each on 16 vCPUs (AMD EPYC, Intel Xeon).", "r²SCAN force constants by finite differences, in our DFT code, 3 runs (156 atoms): 431 to 579 s each on 8 vCPUs (AMD EPYC, Intel Xeon).", "the molecule H₂ in each method, in our DFT code (2 atoms): 312 s on 8 vCPUs (Intel Xeon).", "single points in HSE06, DD-PBE0, HISS, with the search for lower states, in our DFT code, 2 runs (155 to 156 atoms): 41 to 43 s each on one H100.", "HSE06 relaxation and single point, in our DFT code, 2 runs (155 to 156 atoms): 22 to 28 s each on one H100.", "single points in r²SCAN, HSE06, DD-PBE0, HISS, with the search for lower states, in our DFT code (155 atoms): 115 s on one H100.", "single points in HSE06, with the search for lower states, in our DFT code (155 atoms): 35 s on one H100."]}